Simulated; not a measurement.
{"formula": "Cs2MgCdBr6", "space_group": "R-3m", "property": "effective masses", "method": {"name": "r²SCAN+rVV10 without spin–orbit coupling or phonons, as the bare bands' conductivity masses, averaged over each edge's carriers at 300 K", "program": "The DFT code and BoltzTraP2 26.3.1", "known_error": "In our tests against HSE06 with spin–orbit coupling, r²SCAN's mean masses were 8% off for the electrons of 12 semiconductors and 13% off for the holes of nine, which were mostly too light."}, "notes": ["A carrier's mass is the harmonic mean over directions.", "The distance to the next band is the least at one k-point, among the states within 0.1 eV of the edge.", "A density-of-states mass gives the effective density of states at 300 K, and can lie under the conductivity mass where a band isn't parabolic.", "The remaining notes are on the crystal's structure and ground state.", "The gap of a halide in r²SCAN+rVV10 is typically 25 to 35% too narrow, by our tests."], "values": {"electron_mass_mₑ": 0.43, "electron_masses_by_direction_mₑ": {"in the ab plane": 0.33, "along c": 1.1}, "electron_density_of_states_mass_mₑ": 0.47, "effective_density_of_conduction_states_at_300_K_per_cm3": 8e+18, "conduction_bottom_at": "Γ", "distance_to_the_next_conduction_band_eV": 0.88, "hole_mass_mₑ": 2.6, "hole_masses_by_direction_mₑ": {"in the ab plane": 2.1, "along c": 5.2}, "hole_density_of_states_mass_mₑ": 2.3, "effective_density_of_valence_states_at_300_K_per_cm3": 8.7e+19, "valence_top_at": "Γ", "distance_to_the_next_valence_band_eV": 0.01}, "structure": {"cell": {"a": 7.65, "c": 38.411}, "sites": [["Cs", "6c", 0, 0, 0.1245], ["Cs", "6c", 0, 0, 0.2911], ["Mg", "3a", 0, 0, 0], ["Mg", "3b", 0, 0, 0.5], ["Cd", "6c", 0, 0, 0.4139], ["Br", "18h", 0.1634, 0.8366, 0.4588], ["Br", "18h", 0.163, 0.837, 0.0401]], "relaxed_in": "r²SCAN+rVV10", "starting_structure": "a calculated one from the Alexandria database"}, "ground_state": {"method": "r²SCAN+rVV10", "program": "dft", "energy_above_hull_meV_per_atom": 12, "magnetic_order": "none"}, "run_times": {"this_property": ["r²SCAN+rVV10 single point with band energies, 6 runs (20 atoms, 25 k-points): from 12 s (bands at 16 k-points) to 76 s (bands at 320 k-points) on 16 vCPUs (Intel Xeon), summing to 3.8 min.", "BoltzTraP2, band interpolation and Boltzmann transport (20 atoms, 13 bands, 270 irreducible k-points): 11 s on 4 vCPUs (AMD EPYC).", "Together these used 61 vCPU-minutes."]}}